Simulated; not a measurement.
{"property": "formation energy and charge levels of a defect in a 2D semiconductor or insulator", "host": "monolayer WSe₂ (2H) under 2% biaxial tension", "formula": "WSe2", "defect": "an adatom of Na", "symbol": "Na_ad", "series": ["Adatoms on monolayer WSe₂ under 2% biaxial tension, with what is put in changing", "Na_ad in monolayer WSe₂, with the biaxial strain changing"], "method": "Plane-wave PAW DFT in our DFT code, on a free-standing monolayer that repeats only in its plane, with no symmetry and no vibrations. r²SCAN+rVV10 made 68 rough relaxations in a cell of 48 sites at one k-point, from different sites, remade bonds, random moves and net spins, and from the lowest neutral shapes among 120 relaxations in a learned potential. The search had no starts from the learned potential PET-MAD. In 3,051 other cases its starts gave a neutral form over 0.1 eV (4% of a typical gap) below the other first starts' in 1.0%, and such a form of another defect in 2.4%. That test covered only neutral states. r²SCAN+rVV10 relaxed the lowest few at each charge in the main cell of 108 sites at Γ, and HSE06, which has no dispersion here, relaxed the lowest few of those, and each charge's shape at the next. r²SCAN+rVV10 also tried HSE06's lowest. rev-vdW-DF2 relaxed only r²SCAN+rVV10's lowest, or failing that HSE06's. Each of these three functionals has its own lattice, which is strained and held. Forces were brought under 0.025 eV/Å. The charges from −2 to +2 were tried. The screened hybrid is a single point on HSE06's structure. It is r²SCAN with a share of exact exchange that follows the sheet's calculated screening, from 6% at short range to 100% at long range. Spin–orbit coupling is only in the values that name it, which are single points with any moment along the normal. Each listed charge's lowest state in the main cell was tested by our DFT code's search for lower electronic states. A charged cell is corrected to a lone defect by our own form of the dielectric-slab correction (after Komsa and others, Phys. Rev. X 4, 031044), with r²SCAN+rVV10's static polarisabilities and the far atoms' potentials.", "lab_check_and_known_error": "This kind missed its lab check for levels, sites and ionisation energies, and passed it for the type of doping. The levels were measured by tunnelling in Mo and W dichalcogenides on substrates, while these sheets are free, and are themselves uncertain by 0.1 to 0.35 eV. With spin–orbit shifts added, HSE06's one-electron levels missed 21 measured depths by 0.30 eV on average (14% of the gap, against a mark of 10%), mostly by being shallower, and ordered 87% of clearly different pairs rightly. Its charge transition levels missed 12 by 0.29 eV (15%), the screened hybrid's by 0.27 (14%), and both ordered only 55% rightly. HSE06 had the measured type of doping in 24 of 26 cases, and the site, shape or spin in 10 of 14, some of them measured on thicker crystals, and two hosts' ionisation energies missed by 3% on average. Before doubtful measurements were set aside those were 25 of 29, 10 of 15 and, for three hosts, 6%. No formation energy was checked against a measurement. In r²SCAN+rVV10, and mostly in Mo and W dichalcogenides, a cell about twice as large moved formation energies and levels by 0.02 eV on average (under 1% of the mean energy or gap), though a shallow carrier's can move by 0.2. In that functional VASP repeated 49 formation energies to 0.02 eV on average (0.7% of their mean size), and 99 levels to under 0.01 eV (0.3% of the gap). In 59 cases from across this kind, a search with three times the starts found an HSE06 state that was over 0.1 eV lower (4% of a typical gap) at 10 of 195 charges, by up to 0.85 eV, though at none in a Mo or W dichalcogenide.", "definitions": "A defect counts as named while its guests stay near their sites and no other atom leaves its own by most of a bond. Other defects of the same atoms, such as swaps, weren't searched in full. Charge transition levels are thermodynamic, between the lowest shapes and spins found at each charge, and include the weakly screened energy of charging a sheet in vacuum. Of the band gaps, only the screened hybrid's and G₀W₀'s have that energy too, so a level just beyond another method's edge (a negative depth) can be inside a free sheet's gap. The screened hybrid's depths can be a few tenths of an eV too large, as its gap is mostly wider than G₀W₀'s and lacks spin–orbit coupling. A substrate or a dielectric would narrow the gap, and make donors and acceptors shallower. A carrier spreads over the cell if its mean weight on the outer half of the atoms is over 60% of that on all. A charge that is only such a carrier isn't counted, and a method that doesn't hold a charge has no value for its levels. A defect that is positive at mid-gap acts as a donor, and one that is negative as an acceptor, while a neutral one may still be a deep trap. There two charges are given where a level lies within 0.1 eV, and a neutral defect's spread carrier counts as given up. The screening length is 2π times the in-plane polarisability. One-electron levels are Kohn–Sham eigenvalues above that method's valence band, aligned by the far atoms with no charge correction. They're among the ten bands on either side of the last filled one, less those that spread over the cell. Without spin or spin–orbit coupling each holds two electrons. HSE06's solid reservoirs have r²SCAN+rVV10's cells, which are scaled to its own minimum unless they hold layers, chains or molecules. In a limit that is rich in one of the host's elements, the monolayer sets the other's, and no further compound is considered. A method in which the monolayer is unstable against its elements has no such limits. Heights count from the bent sheet, and nearest atoms are in Å from the defect's middle, with z along the normal. Moments are Hirshfeld's. A small v is a vacancy.", "notes": ["At the charge +2, r²SCAN+rVV10 didn't hold a further hole at the defect.", "At the charge -1, r²SCAN+rVV10 didn't hold a further electron at the defect.", "At the charge -2, r²SCAN+rVV10 didn't hold a further electron at the defect."], "host_values": {"lattice_constants_Å": {"HSE06": [3.353], "r²SCAN+rVV10": [3.365], "rev-vdW-DF2": [3.37]}, "bonds_in_HSE06_Å": {"W–Se": [2.54]}, "band_gap_eV": {"HSE06": 1.79, "screened hybrid": 2.29, "r²SCAN+rVV10": 1.46, "rev-vdW-DF2": 1.37, "r²SCAN+rVV10 with spin–orbit coupling": 1.17}, "valence_band_from_the_vacuum_eV": {"HSE06": -5.56, "screened hybrid": -5.84, "r²SCAN+rVV10": -5.44, "rev-vdW-DF2": -5.41, "r²SCAN+rVV10 with spin–orbit coupling": -5.17}, "static_screening_length_in_r²SCAN+rVV10_Å": 45.5, "formation_energy_eV_per_formula_unit": {"HSE06": -1.91, "r²SCAN+rVV10": -1.59, "rev-vdW-DF2": -1.45}}, "formation_energy_when_neutral_eV": {"caution": "Some of these results are doubtful; see the notes after them.", "from bcc Na": {"HSE06": 0.17, "r²SCAN+rVV10": -0.1, "rev-vdW-DF2": 0.07}, "notes_on_the_results": {"caution": ["A carrier spreads over the cell, so this value depends on the cell's size. In r²SCAN+rVV10 it moves by +0.28 eV from Γ to the zone's boundary."]}}, "energy_released_as_the_free_neutral_atom_joins_the_sheet_eV": {"HSE06": 0.88, "r²SCAN+rVV10": 1.23, "rev-vdW-DF2": 0.94}, "charge_with_the_Fermi_level_at_mid_gap": {"HSE06": "+1", "screened hybrid": "+1", "r²SCAN+rVV10": "+1", "rev-vdW-DF2": "+1"}, "charges_stable_within_the_gap": {"HSE06": [1, 0], "screened hybrid": [1, 0]}, "charge_transition_levels": [{"transition": "(+1/0)", "caution": "Some of these results are doubtful; see the notes after them.", "from_the_vacuum_eV": {"HSE06": -4.19, "screened hybrid": -4.24, "r²SCAN+rVV10": -4.34, "rev-vdW-DF2": -4.38, "r²SCAN+rVV10 with spin–orbit coupling": -4.35}, "above_the_valence_band_eV": {"HSE06": 1.37, "screened hybrid": 1.6, "r²SCAN+rVV10": 1.1, "rev-vdW-DF2": 1.03, "r²SCAN+rVV10 with spin–orbit coupling": 0.82}, "below_the_conduction_band_eV": {"HSE06": 0.42, "screened hybrid": 0.68, "r²SCAN+rVV10": 0.36, "rev-vdW-DF2": 0.34, "r²SCAN+rVV10 with spin–orbit coupling": 0.35}, "notes_on_the_results": {"caution": ["A carrier spreads over the cell, so this is a shallow, band-like level whose depth is mostly set by the cell's size, above all in the screened hybrid. In r²SCAN+rVV10 it moves by +0.28 eV from Γ to the zone's boundary."]}}], "agreement_of_the_methods": "HSE06, r²SCAN+rVV10 and rev-vdW-DF2 disagree on the sign of the formation energy from the elements, and span 0.27 eV, or 159% of the largest. HSE06, screened hybrid, r²SCAN+rVV10 and rev-vdW-DF2 agree on its charge at mid-gap. From the vacuum, the 4 functionals' (+1/0) levels span 0.19 eV, or 11% of HSE06's gap.", "states": [{"charge": 1, "method": "HSE06", "net_spin_μB": 0, "structure": "One Na lies 2.19 Å beyond the sheet's outer plane of atoms, in line with a site of W along the normal, with 3 Se at 2.94 Å and 1 W at 3.82 Å.", "Bader_charges_e": ["Na +0.91"], "one_electron_levels_in_the_gap_eV": {"HSE06": [], "r²SCAN+rVV10 with spin–orbit coupling": []}, "charge_correction_eV": 0.95, "nearest_atoms": ["Na 0.00 0.00 3.85", "Se 0.00 1.96 1.65", "Se 1.69 -0.98 1.65", "Se -1.70 -0.98 1.65", "W 0.00 0.00 0.02"], "next_states_found": [{"higher_by_eV": {"HSE06": 0.04}, "net_spin_μB": 0, "structure": "One Na lies 2.23 Å beyond the sheet's outer plane of atoms, in a hollow, with 3 Se at 2.96 Å."}]}, {"charge": 0, "method": "HSE06", "net_spin_μB": 1, "structure": "One Na lies 2.08 Å beyond the sheet's outer plane of atoms, in line with a site of W along the normal, with 3 Se at 2.87 Å and 1 W at 3.71 Å.", "largest_moments_μB": ["W 0.16", "W 0.09", "W 0.09", "W 0.09", "W 0.08", "W 0.08", "W 0.08"], "Bader_charges_e": ["Na +0.89"], "electrons_spread_over_the_cell": 1, "one_electron_levels_in_the_gap_eV": {"HSE06": [], "r²SCAN+rVV10 with spin–orbit coupling": []}, "nearest_atoms": ["Na 0.00 0.00 3.72", "Se 0.00 1.96 1.63", "Se 1.70 -0.98 1.63", "Se -1.70 -0.98 1.63", "W 0.00 0.00 0.01"], "next_states_found": [{"higher_by_eV": {"HSE06": 0.04}, "net_spin_μB": 1, "structure": "One Na lies 2.11 Å beyond the sheet's outer plane of atoms, in a hollow, with 3 Se at 2.89 Å."}]}], "lowest_neutral_shapes_of_the_search": [{"method": "r²SCAN+rVV10, roughly, in the small cell", "above_the_lowest_eV": 0.0, "net_spin_μB": 1, "structure": "One Na lies 2.03 Å beyond the sheet's outer plane of atoms, in line with a site of W along the normal, with 3 Se at 2.85 Å and 1 W at 3.66 Å."}, {"method": "r²SCAN+rVV10, roughly, in the small cell", "above_the_lowest_eV": 0.05, "net_spin_μB": 1, "structure": "One Na lies 2.06 Å beyond the sheet's outer plane of atoms, in a hollow, with 3 Se at 2.85 and 2.87 (×2) Å."}], "run_times": ["r²SCAN+rVV10 single point in our DFT code (48 atoms): 22 s on 4 vCPUs (AMD EPYC).", "r²SCAN+rVV10 rough relaxations of the search, up to eight in turn, in our DFT code, 14 runs (49 atoms): 120 to 14,377 s each on 4 vCPUs (AMD EPYC 9755).", "relaxations with a learned potential, and not DFT (49 atoms): 4 s on one shared H100.", "r²SCAN+rVV10 single point in our DFT code, 4 runs (108 to 109 atoms): 34 to 264 s each on 16 vCPUs (AMD EPYC, AMD EPYC 9755).", "r²SCAN+rVV10 relaxation in our DFT code, 10 runs (109 atoms): 100 to 2,019 s each on 16 vCPUs (AMD EPYC 9755).", "HSE06 single point in our DFT code (108 atoms): 14 s on one H200.", "HSE06 relaxation in our DFT code, 4 runs (109 atoms): 14 to 29 s each on one H100.", "HSE06 search for a lower electronic state in our DFT code, 4 runs (109 atoms): 47 to 119 s each on one H100.", "r²SCAN+rVV10 search for a lower electronic state in our DFT code, 4 runs (109 atoms): 704 to 2,041 s each on 16 vCPUs (AMD EPYC 9755).", "screened hybrid single point in our DFT code (108 atoms): 32 s on one H200.", "screened hybrid single point with a search for a lower electronic state in our DFT code, 2 runs (109 atoms): 40 to 197 s each on one H100.", "rev-vdW-DF2 single point in our DFT code (108 atoms): 33 s on 16 vCPUs (AMD EPYC).", "rev-vdW-DF2 relaxation with a search for a lower electronic state in our DFT code, 2 runs (109 atoms): 104 to 380 s each on 16 vCPUs (AMD EPYC 9755).", "r²SCAN+rVV10 spin–orbit single point in our DFT code (108 atoms): 16 s on one H200.", "r²SCAN+rVV10 spin–orbit single point with a search for a lower electronic state in our DFT code, 2 runs (109 atoms): 30 to 73 s each on one H100."]}